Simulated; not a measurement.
{"formula": "RuPtZnAl", "space_group": "F-43m", "property": "optical response and colour of a metal", "method": {"name": "r²SCAN", "program": "dft", "known_error": "In our tests on 21 metals, its reflectance near 633 nm missed the measured one by 4 percentage points in the median, but by 19 to 28 in copper, TiN and AuAl₂, and in an earlier test by 38 in VN."}, "notes": ["The spectrum is that of independent particles, without local fields or spin–orbit coupling. The free electrons' damping isn't calculated, but taken as 0.1 eV. The transitions between bands are smeared by 0.1 eV, and their lifetimes, which would smooth peaks and dips, are left out.", "A reflectance is a flat surface's at normal incidence, and the colour is that of its mirror reflection in daylight. They and ε are means over polarisations. The film is free-standing and has that mean ε, and the sunlight is AM1.5G. The sphere is far smaller than the wavelength, and a value for a range is a mean over photon energy.", "The lowest plasmon is taken as the first energy at which ε₁ rises through zero with an ε₂ under 2, or under 5 if that zero is sharp. The strongest peak of energy loss can lie far higher. Over 8 eV ε₁ often grazes zero, so the plasmon can be many eV wide, and another zero could have counted. Its energy hasn't been tested against measurement."], "structure": {"cell": {"a": 6.011}, "sites": [["Ru", "4a", 0, 0, 0], ["Pt", "4b", 0.5, 0.5, 0.5], ["Zn", "4c", 0.25, 0.25, 0.25], ["Al", "4d", 0.75, 0.75, 0.75]], "relaxed_in": "r²SCAN", "starting_structure": "a calculated one from the Alexandria database"}, "values": {"unscreened_plasma_energy_of_free_electrons_eV": 6.12, "lowest_plasmon_eV": 8.63, "interband_onset_eV": null, "reflectance_percent": {"450 nm": 47, "550 nm": 49, "633 nm": 49, "650 nm": 49}, "permittivity_at_633_nm": {"ε1": 0.36, "ε2": 15}, "interband_ε2": {"0.5 eV": 22, "0.75 eV": 14, "1 eV": 12, "1.25 eV": 12, "1.5 eV": 13, "2 eV": 14, "3 eV": 9.9, "5 eV": 6.6}, "colour_CIELAB": {"L*": 75, "a*": 0, "b*": 2, "C*": 2}, "sunlight_absorbed_by_an_opaque_piece_percent": 43, "daylight_through_a_10_nm_film_percent": 31, "absorption_of_a_small_sphere_in_water_um2_per_um3": {"400 to 700 nm": 19, "700 to 1350 nm": 8.3}, "mean_interband_ε2_from_800_to_2500_nm": 14}, "ground_state": {"method": "r²SCAN", "program": "dft", "energy_above_hull_meV_per_atom": 28, "magnetic_order": "none"}, "notes_on_the_results": {"notes": ["The mean ε₁ first rises through zero at 1.56 eV, but with an ε₂ of 15 that is too damped to count as a plasmon. The lowest zero that is sharp, or has little loss, is the plasmon at 8.63 eV.", "Up to 8 eV, the mean ε₂ of the transitions between bands has local peaks of 15 at 1.8 eV and 12 at 3.8 eV. It is already over 1 at 0.3 eV, the lowest energy that is looked at, so no onset is given. A clear window, in which it stays under 1 just above the plasmon, is looked for only where the plasmon lies under 5 eV.", "Between 0.5 and 5 eV, a small sphere of it in water absorbs with its most prominent peak at 3.19 eV, where its cross-section for each volume is 30 μm² per μm³ and ε is 1.1 + 9.1i. By 5 eV that cross-section has risen further, to 57. The sphere's plasmon needs ε₁ near −3.5 and a small ε₂."]}, "run_times": {"this_property": ["r²SCAN single point with independent-particle optics (4 atoms, 10×10×10 k-mesh, 53 bands, k·p interpolation between the k-points): 27 s on 4 vCPUs (AMD EPYC)."]}}